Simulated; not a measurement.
{"formula": "Hf7ZrO16", "space_group": "P-1", "property": "point defect", "of": {"defect": "interstitial Hf"}, "method": {"name": "DD-RSH-CAM supercell at one k-point, with the atoms held where r²SCAN left them after a search in PBEsol, and corrected for its size", "program": "VASP 6.6.1, with our DFT code for the band gap and the permittivities, and pydefect 0.10.1 for the correction", "known_error": "This sort of defect wasn't checked systematically, but donors' levels deeper than 0.1 eV were 0.4 eV from measured ones on average, and anion vacancies' 0.2 eV."}, "notes": ["Charges from +4 to 0 were calculated, in a supercell of 96 atoms whose images lie 10.2 Å apart. There, at one mean-value k-point, away from Γ, VASP relaxed eleven defect structures with PBEsol, and then, with r²SCAN, the best at each charge that the defect held. A relaxation stops, often at its first step in the second functional, once it is predicted to gain under 4 meV more in the first or 8 meV in the second, and that gain is counted. One that runs out of steps may have up to 50 meV left. The size correction (after Kumagai and Oba) uses a static permittivity of 15 to 20 by axis.", "Each charge's spin was chosen at a k-point that splits degenerate levels, and in PBEsol unless another came close there, so a higher one may be the true one. Only its likeliest places were calculated, so a lower one may have been missed. Only the nearest neighbours are listed, so longer bonds may be left out.", "The remaining notes are on the crystal's structure and ground state.", "The gap in r²SCAN is typically 20 to 30% too narrow, by our tests."], "caution": "Some of these results are doubtful; see the notes after them.", "structure": {"cell": {"a": 8.501, "b": 8.502, "c": 9.49, "alpha": 110.88, "beta": 108.04, "gamma": 104.81}, "sites": [["Hf", "2i", 0.1248, 0.1172, 0.284], ["Hf", "2i", 0.1249, 0.6171, 0.784], ["Hf", "2i", 0.1667, 0.4087, 0.0337], ["Hf", "2i", 0.166, 0.9085, 0.5341], ["Hf", "2i", 0.3331, 0.091, 0.9659], ["Hf", "2i", 0.3327, 0.59, 0.4655], ["Hf", "2i", 0.375, 0.3833, 0.7161], ["Zr", "2i", 0.3758, 0.8832, 0.2169], ["O", "2i", 0.0886, 0.1317, 0.887], ["O", "2i", 0.0887, 0.6315, 0.387], ["O", "2i", 0.1094, 0.6458, 0.0139], ["O", "2i", 0.1103, 0.1475, 0.5154], ["O", "2i", 0.1317, 0.345, 0.2349], ["O", "2i", 0.1318, 0.8452, 0.7348], ["O", "2i", 0.2442, 0.9525, 0.3635], ["O", "2i", 0.2447, 0.4518, 0.8629], ["O", "2i", 0.2551, 0.0494, 0.1371], ["O", "2i", 0.2552, 0.5479, 0.637], ["O", "2i", 0.3667, 0.1546, 0.7648], ["O", "2i", 0.3678, 0.6529, 0.2649], ["O", "2i", 0.3896, 0.3528, 0.4847], ["O", "2i", 0.3895, 0.8528, 0.9837], ["O", "2i", 0.4098, 0.8668, 0.612], ["O", "2i", 0.4113, 0.368, 0.1122]], "relaxed_in": "r²SCAN", "starting_structure": "an ordered model of a disordered alloy, made by putting other elements into a structure from the Materials Project or the Crystallography Open Database and relaxing it with the learned potential PET-OMat"}, "values": {"host_band_gap_eV": 6.7, "stable_charges": [4, 3, 2, 1, 0], "further_charges_may_be_stable": true, "transition_levels": [{"charges": "+4/+3", "above_valence_band_eV": 4.0, "below_conduction_band_eV": 2.7}, {"charges": "+3/+2", "above_valence_band_eV": 4.72, "below_conduction_band_eV": 1.99}, {"charges": "+2/+1", "above_valence_band_eV": 5.02, "below_conduction_band_eV": 1.68}, {"charges": "+1/0", "above_valence_band_eV": 5.61, "below_conduction_band_eV": 1.1}]}, "ground_state": {"method": "r²SCAN", "program": "our DFT code", "energy_above_hull_meV_per_atom": 0, "magnetic_order": "none"}, "notes_on_the_results": {"notes": ["VASP then ran DD-RSH-CAM on five of the defect's structures and on the perfect cell, with the atoms held. Those are the states that were stable in r²SCAN or might become so, with any other spin that lay lowest in PBEsol but that neither of the two could hold, and the hybrid hasn't tested any other charge. The valence-band top is the perfect cell's highest level, moved by r²SCAN's step from its k-point to the true top, and the gap of 6.7 eV is DD-RSH-CAM's by our DFT code. These values leave out spin–orbit coupling, which hardly changes the ground state's gap. DD-RSH-CAM's share of exact exchange falls from 100% at short range to 22% at long range, which is the inverse of the crystal's electronic permittivity, and is half way between at 0.3 Å. Where a band edge is made of d levels whose shell isn't full, DD-RSH-CAM's gap can be far too wide: by 1 to 3 eV in the monoxides from MnO to NiO (Liu et al., 2020, J. Phys.: Condens. Matter 32, 015502). In our tests it is 0.7 eV too wide in TiO₂, whose shell is empty, and in LiCoO₂, whose cobalt has no moment, it is 6.5 eV where HSE06 gives 4.2.", "As the Fermi level rises through the gap, the defect's charge goes from +4 to +3, then +2, then +1, then 0. (+4/+3) lies 4.00 eV above the valence-band top and 2.70 eV below the conduction-band bottom. (+3/+2) lies 4.72 eV above the valence-band top and 1.99 eV below the conduction-band bottom. (+2/+1) lies 5.02 eV above the valence-band top and 1.68 eV below the conduction-band bottom. (+1/0) lies 5.61 eV above the valence-band top and 1.10 eV below the conduction-band bottom. No negative state was found to be stable in the gap.", "Counting from the valence-band top, the study from r²SCAN's energies, in HSE06's gap of 5.6 eV, has (+4/+3) at 3.28 eV; (+3/+2) at 3.85 eV; (+2/+1) at 4.22 eV; (+1/0) at 4.51 eV. That puts (+4/+3) 2.31 eV, (+3/+2) 1.73 eV, (+2/+1) 1.37 eV and (+1/0) 1.08 eV below HSE06's conduction-band bottom.", "At a charge of +4, it has 6 O at 1.97 to 2.26 Å. At a charge of +3, with one unpaired electron and 81% of the atoms' spin on two Hf, it has 7 O at 2.02 to 2.41 Å. At a charge of +2, it has 7 O at 2.10 to 2.43 Å and 1 Hf at 2.54 Å. At a charge of +1, with one unpaired electron and 68% of the atoms' spin on two Hf, it has 7 O at 2.10 to 2.45 Å and 1 Hf at 2.56 Å. At a charge of 0, it has 5 O at 2.09 to 2.28 Å.", "Where Hf has a partly filled d or f shell, its levels are less sure, since its structures and spins come from semilocal functionals, and a hybrid too can misplace such a shell. No run was made at a negative charge, since the search stops where PBEsol shows no level of the defect's own for more electrons, so such a state isn't ruled out."]}, "run_times": {"this_property": ["Our DFT code, r²SCAN DFPT permittivity and Born charges with their ground state (48 atoms, 3×3×3 k-mesh, further k-points of its own for the field's response): 84 s on 16 vCPUs (AMD EPYC).", "Our DFT code, RPA@r²SCAN dielectric matrix at one q-point with its ground state (48 atoms, 1 k-point, 2,316 empty bands, 100 eV screening cutoff): 1.8 min on 16 vCPUs (AMD EPYC).", "Our DFT code, DD-RSH-CAM single point (48 atoms, 12 k-points): 12 min on 16 vCPUs (AMD EPYC).", "Our DFT code, DD-RSH-CAM's screened stand-in single point with band energies (48 atoms, 12 k-points, bands at 3 k-points): 7.9 min on 32 vCPUs (AMD EPYC).", "Our DFT code, r²SCAN single point (48 atoms, 3×3×3 k-mesh): 46 s on 4 vCPUs (Intel Xeon 6975P-C).", "Our DFT code, HSE06 single point with band energies (48 atoms, 12 k-points, bands at 3 k-points): 4.9 min on 32 vCPUs (AMD EPYC).", "Our DFT code, r²SCAN single point with band energies (48 atoms, 36 k-points, bands at 4 k-points): 65 s on 4 vCPUs (Intel Xeon 6975P-C).", "Our DFT code, r²SCAN DFPT Γ-point phonons, permittivity and Born charges with their ground state (48 atoms, 3×3×3 k-mesh, further k-points of its own for the field's response): 13 s on one H100 GPU.", "pydefect, finite-size charge corrections, 17 runs: 2 to 3 s each on 4 vCPUs, summing to 35 s.", "Its runs, timed or not, include those on the perfect crystal, and the semilocal search for the defect's structures."]}}